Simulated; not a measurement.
{"title": "A matched pair for the selective deposition of Al₂O₃: Al(iBu)₃, with BuSH as the inhibitor, on Ru(0001) and on SiO₂", "precursor": "Al(iBu)₃ [triisobutylaluminium]", "inhibitor": "BuSH [butanethiol]", "co-reactant": "H₂O [water]", "series": ["Selective deposition: Al(iBu)₃ [triisobutylaluminium], after BuSH [butanethiol], on two surfaces. The first is each member in turn, and the second is amorphous SiO₂ with 4.1 OH per nm²", "Selective deposition: each precursor, after BuSH [butanethiol], on two surfaces. The first is bare Ru(0001), and the second is amorphous SiO₂ with 4.1 OH per nm²"], "method": "Plane-wave PAW DFT, on periodic slabs. Learned potentials quenched any glass and proposed the poses and paths, and r²SCAN+rVV10 refined the lowest, so it gives the structures, bond lengths and charges. The other functionals' energies are single points on those structures, with hybrids only where the slab has a gap. A lower pose or path may exist, and only a few sorts of first reaction were searched. On a layer those were up to three sorts at what is left of the surface, and one attack on the inhibitor.", "known_errors": "Such calculations failed our test of whether they predict a measured selectivity. A kinetic rule, which we fixed beforehand, turned their energies into a call of growth on one surface, on the other, or with no selectivity. It was right for 22 of 50 published cases (44%), where always saying “no selectivity” is right for 25. Of the 25 selective cases it got 6 and had 3 backwards, and it called 9 of the other 25 selective. Where all the functionals agreed it was right for 19 of 38. On 24 further cases it got 11, as does that same guess. This tests the slabs, the energies and that rule together, and says nothing of any one energy's accuracy. The simpler comparisons of rates that are given here weren't tested themselves, and neither they nor the methods' agreement should be read as a forecast of whether or where a film grows. Each surface is one small, ideal patch, which is taken to stay as it is. A rate is that of the most reactive site that was found, however scarce, so a face with few such sites can seem as reactive as one with many. Steps, grain boundaries, dirt, later reactions, the precursor's decomposition in the gas and the growth of nuclei are left out, so a ratio of first steps' rates isn't a film's selectivity. This method's transition states missed our check against measurements: r²SCAN+rVV10 put 18 of 19, mostly of small molecules on silicon and metals, lower against the gas than experiments do, and was off by 0.38 eV on average (76% of their mean size, or 3.7 decades in a rate at 250 °C), and rev-vdW-DF2 by 0.30 eV (59%). A second check judged r²SCAN+rVV10's mean errors by pass marks that we fixed beforehand. Its measurements are mostly of small molecules, and its desorptions mostly of weakly bound ones, near 200 K. The 55 free-energy barriers to desorption from metals were 22% off, mostly too high, which passes, but is no better than guessing one value for all (rev-vdW-DF2 was 30% off, mostly too low, and misses). Without Au and Ag r²SCAN+rVV10's error is 32%, which would miss. The 31 on bare oxides and graphite were 18% off, which passes (rev-vdW-DF2 was 29% off, and misses). The 20 prefactors of desorption were 1.5 decades off, mostly too high, which only just passes, but is no better than guessing one value for all. The 16 free-energy barriers to a first reaction on metals were 26% off, mostly too low, which misses (rev-vdW-DF2 was 26% off, mostly too low, and misses). The 14 free-energy barriers to a layer's decomposition on metals were 51% off, mostly too high, which misses, and is no better than guessing one value for all (rev-vdW-DF2 was 50% off, and misses). The worst was four times too high, in a perfect layer that left its fragments no free site, and 3 more layers gave no value. The 10 chances that a precursor reacts at a collision were 4.2 decades off, too high in 8, which misses, and is no better than guessing one value for all (rev-vdW-DF2 was 4.0 decades off, too high in 8, and misses). About half of those references are our estimates from the dose that saturates a face, whereas the calculation is for its best site. The 12 chances that H₂ or CH₄ reacts at a collision with a metal were 1.6 decades off, too high in 12, which passes (rev-vdW-DF2 was 1.0 decades off, too high in 10, and passes). The 43 full layers' densities were 27% off, which misses. On metals the outcome was right for 42 of 43 molecules that react on heating, and 18 of 27 that leave whole, which misses. Another 5 of its slowest cases hadn't ended. No rate was checked for a precursor of Mo, Ru or Hf, on a native oxide, or for any precursor on a layer. The SiO₂ slab isn't in its lowest form. The values here count from the slab as it was prepared, unless they say otherwise.", "definitions": "Energies are electronic ones, in eV, with no zero-point term. A binding energy, a top and a reaction energy count from the surface and the molecule apart, and are negative where they lie lower. A reaction's top is its highest saddle, or what stands in for one, and its products may lie higher still. Its barrier is that top above the whole molecule's bound state, as it's given. No barrier was searched between that state and the gas or a path's start, so the desorption barrier is taken as the binding's size. A reaction's values are those of the site where its path was followed, and its product may lie lower at another. A table of the fastest reaction's rates takes each method's own fastest at each temperature. But on a layer each reaction's way in from the gas was followed too, and gives the top where it's the harder step. A layer's loss counts from the intact layer, with any co-reactant apart. It's that of one of the better-held molecules, so a weaker one may go sooner, and the last ones later. A method that has no value for it is given r²SCAN+rVV10's in the fates. Those and the uptakes are a freshly dosed layer's, before any co-reactant. A star marks what is bound to the surface, and ·H a molecule or ligand that has taken up a hydrogen.", "rates": {"about": "Rates are by transition-state theory, from each named method's energies on r²SCAN+rVV10's structures, with a value for each temperature. The spread is the range of the methods' logarithms. rev-vdW-DF2 and optB88-vdW are close kin, so their agreement shows little. Gases are ideal, with their translation, rigid rotation, symmetry number and spin. Calculated vibrations are r²SCAN+rVV10's harmonic ones, of the whole molecule and of the surface's light atoms that it engages. A small imaginary one counts as real, and any under 50 cm⁻¹ is raised to that. Estimated vibrations come from a rule of ours, which turns a gas's rigid motions into soft vibrations and is fitted to calculated ones, so their prefactors are only typical ones. On 919 calculated states, most of them outside that fit, it misses the free energy's thermal part by 12% on average (about 13-fold in a rate at 280 °C), and by far more with bulky ligands, so it's shifted to match a like calculated state where there is one. For a bulky precursor that is bonded or reacting on an insulator's layer, that shift instead comes from fits of ours to how tightly its structure is held, made on about 4,000 calculated states. With each face left out in turn, they miss those states' thermal part by 5% on average (about threefold in a rate at 250 °C). They're less sure in the most crowded states, and at a top that is no saddle. On a conductor's layer the same fits are used, and are less sure, since they were made on insulators. They're corrected there by half of their mean miss on the clean face, for that precursor or else for others. Every site is taken to cover 0.2 nm², to match the calculated one, to ignore its neighbours and to trap each molecule that strikes it while it's empty. Desorption follows from that by detailed balance. “At once” marks a constant over kT/h, about 10¹³ s⁻¹, where this theory fails and no spread is given. A reaction's rate is how fast an unreacted site is converted for good, if that were its only reaction. A product can fall back until its by-product leaves, or until a further step uses it up, which is assumed to take a second. Only the time that a site spends unreacted is counted, so a rate can exceed that step's. A reaction with no barrier, whose product lies below the bound molecule, is taken straight from the gas, with no wait as that molecule, so its rate is an upper limit. A layer's group that leaves as a molecule counts as lost only once it's in the gas. An H atom that splits off an arriving molecule on a metal is assumed not to return. The rate includes the wait for a molecule, so it can't exceed the collisions, and methods that all reach that limit may still differ on the barrier. Tunnelling, other conformers and a weakly bound molecule's free gliding are left out, so the spread isn't the whole error. These are single steps on an ideal face, and not rates of growth.", "celsius": [150, 250, 350], "pressures_Pa": {"precursor": 10, "inhibitor": 100, "co-reactant": 100}}, "surfaces": {"Ru(0001)": {"is": "bare Ru(0001)", "work_function_eV": {"r²SCAN+rVV10": 5.14}}, "SiO₂": {"is": "amorphous SiO₂ with 4.1 OH per nm²", "note": "This is one patch of 1.5 nm² of one glass, whose sites differ from each other and from other patches'. It has strained small rings, and hollows about 5 Å deep.", "slab's_band_edges_from_the_vacuum_eV": {"r²SCAN+rVV10": {"highest_filled": -8.15, "lowest_empty": -1.93}, "HSE06-D3(BJ)": {"highest_filled": -9.09, "lowest_empty": -1.75}}}}, "precursor_on_the_clean_surfaces": {"Ru(0001)": {"whole_molecule": {"held_by": "3 bonds between its Al and the face's Ru and 2 bonds between its C and the face's Ru", "shortest_distances_Å": {"its Al to the face's Ru": 2.56, "its C to the face's Ru": 2.25}, "its_most_stretched_bond": "Al–C, by 16%", "bader_charge_of_the_bound_molecule_e": 0.37, "binding_energy_eV": {"r²SCAN+rVV10": -3.22, "rev-vdW-DF2": -2.63, "optB88-vdW": -2.61, "spread": "0.61 eV (19%)"}, "vibrations": "calculated", "desorption": {"log10_prefactor_per_second_at_250_C": 20.2, "log10_rate_constant_per_second": {"r²SCAN+rVV10": [-18.9, -11.4, -6.4], "rev-vdW-DF2": [-11.9, -5.7, -1.6], "optB88-vdW": [-11.6, -5.5, -1.4], "spread": [7.3, 5.9, 5.0]}}}, "fastest_reaction_by_r²SCAN+rVV10_at_250_C": {"equation": "Al(iBu)₃ → AlC₄H₉* + C₄H₉* + C₄H₉*, in which further bonds part too", "doubts": ["Some of these results are doubtful; see the notes after them."], "sort": "scission of its Al–iBu bond", "bader_charge_of_the_gas's_atoms_at_its_end_e": 0.56, "vibrations": "calculated", "notes_on_the_results": {"doubts": ["No barrier was found on the path to its product, so its rate is an upper limit.", "Bonds other than its own changed too, and the energies include that.", "Its reaction energy is that of a lower form of the product, to which no way was calculated."]}}, "other_reactions": [{"equation": "Al(iBu)₃ → C₁₂H₂₆Al* + H*, by C–H scission", "doubts": ["Some of these results are doubtful; see the notes after them."], "notes_on_the_results": {"doubts": ["Another proposed path, which might be lower, came to nothing in DFT.", "Its reaction energy is that of a lower form of the product, to which no way was calculated."]}}]}, "SiO₂": {"cell": "1.45 nm², 101 atoms before the gas, 1×1 k-points and 540 eV", "whole_molecule": {"held_by": "1 bond between its Al and the face's O", "shortest_distances_Å": {"its Al to the face's O": 1.99}, "bader_charge_of_the_bound_molecule_e": 0.05, "binding_energy_eV": {"r²SCAN+rVV10": -1.5, "rev-vdW-DF2": -1.31, "optB88-vdW": -1.67, "HSE06-D3(BJ)": -1.55, "ωB97M-V": -1.51, "spread": "0.36 eV (24%)"}, "vibrations": "calculated", "desorption": {"log10_prefactor_per_second_at_250_C": 19.5, "log10_rate_constant_per_second": {"r²SCAN+rVV10": [2.7, 5.9, 8.1], "rev-vdW-DF2": [4.9, 7.7, 9.6], "optB88-vdW": [0.6, 4.2, 6.7], "HSE06-D3(BJ)": [2.0, 5.4, 7.6], "ωB97M-V": [2.5, 5.8, 7.9], "spread": [4.3, 3.5, 2.9]}}}, "fastest_reaction_by_r²SCAN+rVV10_at_250_C": {"equation": "O–H* + Al(iBu)₃ → O–Al(iBu)₂* + isobutane", "sort": "exchange of its iBu with the face's O–H", "lengths_at_its_top_Å": {"O–H, parting": 1.12, "Al–C, parting": 2.11, "H–C, forming": 1.51, "Al–O, forming": 1.93}, "reaction_energy_with_the_by_product_in_the_gas_eV": {"r²SCAN+rVV10": -2.65, "rev-vdW-DF2": -2.52, "optB88-vdW": -2.78, "HSE06-D3(BJ)": -2.7, "ωB97M-V": -2.64, "spread": "0.26 eV (10%)"}, "the_same_with_the_product_settled_to_a_lower_form_which_the_rates_do_not_use_eV": {"r²SCAN+rVV10": -2.78, "rev-vdW-DF2": -2.63, "optB88-vdW": -2.92, "HSE06-D3(BJ)": -2.82, "ωB97M-V": -2.76, "spread": "0.29 eV (10%)"}, "desorption_barrier_of_the_by_product_eV": {"r²SCAN+rVV10": 0.32, "rev-vdW-DF2": 0.31, "optB88-vdW": 0.43, "HSE06-D3(BJ)": 0.36, "ωB97M-V": 0.34, "spread": "0.12 eV (38%)"}, "vibrations": "calculated", "log10_prefactor_per_second_at_250_C": 11.7}, "other_reactions": [{"equation": "Al(iBu)₃ → AlC₈H₁₈* + C₄H₉*", "doubts": ["Some of these results are doubtful; see the notes after them."], "notes_on_the_results": {"doubts": ["Its reaction energy is that of a lower form of the product, to which no way was calculated."]}}]}}, "inhibitor_on_the_clean_surfaces": {"Ru(0001)": {"cell": "1.01 nm², 64 atoms before the gas, 3×3 k-points and 510 eV", "whole_molecule": {"held_by": "2 bonds between its S and the face's Ru", "shortest_distances_Å": {"its S to the face's Ru": 2.3}, "bader_charge_of_the_bound_molecule_e": -0.01, "binding_energy_eV": {"r²SCAN+rVV10": -2.08, "rev-vdW-DF2": -1.77, "optB88-vdW": -1.71, "spread": "0.37 eV (18%)"}, "vibrations": "calculated", "desorption": {"log10_prefactor_per_second_at_250_C": 18.3, "log10_rate_constant_per_second": {"r²SCAN+rVV10": [-5.8, -1.2, 1.9], "rev-vdW-DF2": [-2.1, 1.8, 4.5], "optB88-vdW": [-1.4, 2.4, 4.9], "spread": [4.4, 3.6, 3.0]}}}, "fastest_reaction_by_r²SCAN+rVV10_at_250_C": {"equation": "BuSH → SBu* + H*, by S–H scission", "sort": "scission of its S–H bond", "lengths_at_its_top_Å": {"S–H, parting": 1.4}, "bader_charge_of_the_gas's_atoms_at_its_end_e": -0.54, "vibrations": "calculated", "log10_prefactor_per_second_at_250_C": 12.3}, "other_reactions": [{"equation": "BuSH → C₄H₉S* + H*, by C–H scission", "doubts": ["Some of these results are doubtful; see the notes after them."], "notes_on_the_results": {"doubts": ["Its reaction energy is that of a lower form of the product, to which no way was calculated."]}}]}, "SiO₂": {"cell": "1.45 nm², 101 atoms before the gas, 1×1 k-points and 540 eV", "whole_molecule": {"held_by": "2 hydrogen bonds between its S and the face's H", "shortest_distances_Å": {"its S to the face's H": 2.17}, "bader_charge_of_the_bound_molecule_e": 0.09, "binding_energy_eV": {"r²SCAN+rVV10": -0.94, "rev-vdW-DF2": -0.9, "optB88-vdW": -1.14, "HSE06-D3(BJ)": -1.03, "ωB97M-V": -0.94, "spread": "0.24 eV (26%)"}, "vibrations": "calculated", "desorption": {"log10_prefactor_per_second_at_250_C": 17.4, "log10_rate_constant_per_second": {"r²SCAN+rVV10": [7.6, 9.5, 10.8], "rev-vdW-DF2": [8.1, 9.9, 11.1], "optB88-vdW": [5.2, 7.5, 9.1], "HSE06-D3(BJ)": [6.5, 8.6, 10.0], "ωB97M-V": [7.6, 9.5, 10.8], "spread": [2.9, 2.4, 2.0]}}}, "fastest_reaction_by_r²SCAN+rVV10_at_250_C": {"equation": "OH* + BuSH → SBu* + H₂O", "sort": "condensation of its S–H with the face's O–H group", "lengths_at_its_top_Å": {"S–H, parting": 1.68, "Si–O, parting": 1.74, "H–O, forming": 1.16, "Si–S, forming": 2.47}, "desorption_barrier_of_the_by_product_eV": {"r²SCAN+rVV10": 0.2, "rev-vdW-DF2": 0.06, "optB88-vdW": 0.13, "HSE06-D3(BJ)": 0.06, "ωB97M-V": 0.17, "spread": "0.14 eV (70%)"}, "vibrations": "calculated", "log10_prefactor_per_second_at_250_C": 11.9}, "other_reactions": [{"equation": "BuSH → SBu* + H*, by S–H scission, opening one of the face's Si–O bonds", "notes_on_the_results": {"doubts": ["At 250 °C its product mostly falls back.", "A path with a saddle 0.12 eV lower was passed over, for its poorer product or its other stages."]}}]}}, "inhibitor_layers": {"Ru(0001)": {"form": "a layer of C₄H₉S from BuSH, held by S–Ru bonds (BuSH → C₄H₉S* + ½ H₂)", "molecules_in_the_cell": 9, "molecules_per_nm2": 5.7, "height_Å": 7.7, "bonds_to_the_face": {"S–Ru": {"for_each_molecule": 2.8, "mean_Å": 2.37}}, "share_of_the_face_hidden_from_above": 0.99, "widest_opening_from_above_Å": 0.2, "widest_opening_with_one_missing_Å": 2.3, "energy_of_adding_the_first_eV": {"r²SCAN+rVV10": -2.93, "rev-vdW-DF2": -2.64, "optB88-vdW": -2.6, "spread": "0.33 eV (11%)"}, "loss_by_heat": {"equation": "C₄H₉S* → C₄H₉* + S*", "doubts": ["Some of these results are doubtful; see the notes after them."], "reaction_energy_eV": {"r²SCAN+rVV10": 0.16, "rev-vdW-DF2": 0.11, "optB88-vdW": 0.09, "spread": "0.07 eV (44%)"}, "vibrations": "calculated and estimated", "log10_rate_of_crossing_its_top_per_molecule_per_second": {"r²SCAN+rVV10": [4.7, 6.3, 7.4], "rev-vdW-DF2": [5.4, 6.8, 7.8], "optB88-vdW": [5.0, 6.5, 7.6], "spread": [0.7, 0.5, 0.4]}, "notes_on_the_results": {"doubts": ["By r²SCAN+rVV10 at 250 °C its product mostly falls back, so its rate of crossing is an upper limit on its decomposing by this path.", "In C₄H₉S* → C₄H₉* + S* nothing was followed to the gas. Its products were reached by no joined path, and may still lie far above their lowest places. So the molecule may decompose nearly as fast as it crosses that top.", "Its reaction energy is that of a lower form of the product, to which no way was calculated.", "The layer is crowded, in that its weakest molecule gains 1.0 eV less than a lone one in r²SCAN+rVV10. Any one molecule's loss can relieve that, so a fast loss may only thin the layer.", "Some states of C₄H₉S* → C₄H₈ + SH* were found at another of the layer's molecules than its first path, so the atoms that are listed for those may be a bystander's."]}}, "loss_by_H₂O": {"equation": "C₄H₉S* + H₂O → BuSH + OH*", "doubts": ["Some of these results are doubtful; see the notes after them."], "note": "In r²SCAN+rVV10 its top is crossed far faster than this, and the rate is set by the escape of what leaves.", "reaction_energy_with_the_by_product_adsorbed_eV": {"r²SCAN+rVV10": 0.85, "rev-vdW-DF2": 0.96, "optB88-vdW": 0.89, "spread": "0.11 eV (13%)"}, "reaction_energy_with_the_by_product_in_the_gas_eV": {"r²SCAN+rVV10": 2.14, "rev-vdW-DF2": 2.06, "optB88-vdW": 2.19, "spread": "0.13 eV (6%)"}, "the_same_with_the_product_settled_to_a_lower_form_which_the_rates_do_not_use_eV": {"r²SCAN+rVV10": 1.51, "rev-vdW-DF2": 1.43, "optB88-vdW": 1.52, "spread": "0.09 eV (6%)"}, "vibrations": "calculated", "notes_on_the_results": {"doubts": ["A stretch of its way has no located saddle, and a higher one may lie there.", "The layer is crowded, in that its weakest molecule gains 1.0 eV less than a lone one in r²SCAN+rVV10. Any one molecule's loss can relieve that, so a fast loss may only thin the layer."]}}}, "SiO₂": {"form": "a layer of C₄H₉S from BuSH, held by S–Si bonds, in place of some of the face's OH (BuSH + OH* → C₄H₉S* + H₂O)", "molecules_in_the_cell": 5, "molecules_per_nm2": 3.4, "height_Å": 3.5, "bonds_to_the_face": {"S–Si": {"for_each_molecule": 1.0, "mean_Å": 2.11}}, "share_of_the_face_hidden_from_above": 0.94, "widest_opening_from_above_Å": 1.6, "widest_opening_with_one_missing_Å": 2.4, "face's_protons_left_in_the_cell": {"O–H": 1}, "energy_of_adding_the_first_eV": {"r²SCAN+rVV10": 0.24, "rev-vdW-DF2": 0.19, "optB88-vdW": 0.06, "HSE06-D3(BJ)": 0.06, "ωB97M-V": 0.2, "spread": "0.18 eV (75%)"}, "notes_on_the_results": {"doubts": ["By r²SCAN+rVV10 this form wouldn't be taken up in 100 s at 100 Pa and then stay for a second, between 100 and 300 °C, so the layer may not form.", "At 200 °C, with the inhibitor at 100 Pa and what it gives off at 0.1 Pa, this layer's free energy is about 1.7 eV a cell above that of the clean face, by r²SCAN+rVV10 and a lone molecule's thermal terms. So it would fill only with more of the inhibitor, or less of that gas."]}}}, "precursor_on_a_full_layer": {"Ru(0001)": {"note": "These take the layer as given, though r²SCAN+rVV10 doesn't show it to stay at 150 or 250 or 350 °C.", "whole_molecule": {"held_by": "no bond or hydrogen bond, going by distances", "shortest_distances_Å": {"its Al to an inhibitor's H": 3.04}, "height_of_its_Al_above_the_undisturbed_layer's_highest_heavy_atom_Å": 3.2, "bader_charge_of_the_bound_molecule_e": 0.01, "binding_energy_eV": {"r²SCAN+rVV10": -0.7, "rev-vdW-DF2": -0.61, "optB88-vdW": -0.98, "spread": "0.37 eV (53%)"}, "vibrations": "estimated", "desorption": {"log10_rate_constant_per_second": {"r²SCAN+rVV10": [12.4, "at once", "at once"], "rev-vdW-DF2": ["at once", "at once", "at once"], "optB88-vdW": [9.1, 11.1, 12.4]}}}}, "SiO₂": "It wasn't calculated, since this layer isn't shown to stay at any of these temperatures, by any of the methods."}, "precursor_on_a_layer_with_one_molecule_missing": {"Ru(0001)": {"note": "These take the layer as given, though r²SCAN+rVV10 doesn't show it to stay at 150 or 250 or 350 °C.", "whole_molecule": {"held_by": "no bond or hydrogen bond, going by distances", "shortest_distances_Å": {"its Al to an inhibitor's H": 2.79}, "height_of_its_Al_above_the_undisturbed_layer's_highest_heavy_atom_Å": 0.8, "bader_charge_of_the_bound_molecule_e": -0.01, "binding_energy_eV": {"r²SCAN+rVV10": -0.79, "rev-vdW-DF2": -0.69, "optB88-vdW": -1.16, "spread": "0.47 eV (59%)"}, "vibrations": "estimated", "desorption": {"log10_prefactor_per_second_at_250_C": 19.4, "log10_rate_constant_per_second": {"r²SCAN+rVV10": [11.4, 12.9, "at once"], "rev-vdW-DF2": [12.5, "at once", "at once"], "optB88-vdW": [7.0, 9.4, 11.0], "spread": [5.5, null, null]}}}, "fastest_reaction_by_r²SCAN+rVV10_at_250_C": {"equation": "Al(iBu)₃ → C₁₂H₂₆Al* + H*, by C–H scission", "doubts": ["Some of these results are doubtful; see the notes after them."], "sort": "scission of one of its C–H bonds", "lengths_at_its_top_Å": {"C–H, parting": 1.59}, "reaction_energy_eV": {"r²SCAN+rVV10": -0.09, "rev-vdW-DF2": 0.16, "optB88-vdW": -0.18, "spread": "0.34 eV"}, "vibrations": "estimated", "log10_prefactor_per_second_at_250_C": 10.7, "notes_on_the_results": {"doubts": ["By r²SCAN+rVV10 at 250 °C its H could return within a second, so its rate holds only if that H is carried off.", "Its saddle wasn't followed down to the reactants and the products."]}}, "other_reactions": [{"equation": "[C₄H₉S]* + Al(iBu)₃ → iBu* + [C₄H₉S]Al(iBu)₂, where the inhibitor's group is in square brackets", "doubts": ["Some of these results are doubtful; see the notes after them."], "r²SCAN+rVV10": {"reaction_energy_with_the_by_product_in_the_gas_eV": 1.43}, "notes_on_the_results": {"doubts": ["Its saddle wasn't followed down to the reactants and the products.", "The surface without what leaves was built afresh from the undisturbed layer, which gave a lower form than the search's own. No path to that form was searched."]}}]}, "SiO₂": "It wasn't calculated, since this layer isn't shown to stay at any of these temperatures, by any of the methods."}, "comparison": {"about": "These are calculated steps on ideal slabs, and no forecast of whether or where a film grows, even where the methods agree. A rule that we built on such steps called 22 of 50 published cases of selective deposition rightly (44%), where always saying “no selectivity” gets 25. What follows comes from the same states as the rates above. The precursor's uptake is how often an empty site gains it for at least a second. Where the bound molecule stays that long, every collision is assumed to count, less any that a calculated saddle before that state turns back. Otherwise it's the collisions times the chance of its likeliest reaction that leaves its central atom there. It has a range where a product can fall back or carry that atom off, or where the whole molecule, if it ignored its neighbours, would fill most sites but leaves within a second, as the further step that uses that state up takes a second or no time. Where r²SCAN+rVV10 has a by-product leave within that second, its calculated exit is the further step, and gives no range. By our own criterion the inhibitor stays where a lone molecule takes the layer's form within 100 s at 100 Pa, and then can't return to the gas within a second. A form that loses an H to a metal, or an acidic one to a bare metallic nitride's N or a metal's adsorbed O (whose hop to the metal is assumed), stays instead unless it's over 0.2 eV uphill in free energy, with that H adsorbed or gone as H₂ at 0.1 Pa, and always where we lack the H's energy. The layer is then taken to be complete, unless heat removes one of its molecules, or takes one over the top of a scission on a metal (other than a β hydrogen's), within a second, which may only thin it, and the precursor then has no rate. Nor has it where a form that wouldn't last crosses such a top, or loses one of two fragments other than H, sooner than it returns to the gas. Otherwise, where no form stays the surface is taken to be clean, though a few molecules may still break there, and where only another form does, whose layer wasn't calculated, the precursor has no rate. A layer is full by our own cut-off on what a further molecule gains, and a missing molecule's site is as it was before the inhibitor came. Further bonds, cross-links and reactions of a molecule's leftover ligands are left out, and only a few sorts of loss were searched. A form that has given off a by-product is assumed not to return, though on a hydroxylated oxide it might, by taking a neighbouring OH's proton.", "the_inhibitor's_fate": {"Ru(0001)": {"r²SCAN+rVV10": ["thins or decomposes", "thins or decomposes", "thins or decomposes"], "rev-vdW-DF2": ["thins or decomposes", "thins or decomposes", "thins or decomposes"], "optB88-vdW": ["thins or decomposes", "thins or decomposes", "thins or decomposes"]}, "SiO₂": {"r²SCAN+rVV10": ["reacts too slowly to stay", "reacts too slowly to stay", "reacts too slowly to stay"], "rev-vdW-DF2": ["reacts too slowly to stay", "reacts too slowly to stay", "reacts too slowly to stay"], "optB88-vdW": ["reacts too slowly to stay", "reacts too slowly to stay", "reacts too slowly to stay"], "HSE06-D3(BJ)": ["reacts too slowly to stay", "reacts too slowly to stay", "reacts too slowly to stay"], "ωB97M-V": ["reacts too slowly to stay", "reacts too slowly to stay", "reacts too slowly to stay"]}}, "log10_of_the_precursor's_uptake_on_Ru(0001)_over_that_on_SiO₂": {"without the inhibitor": {"r²SCAN+rVV10": [0.0, 0.0, 0.0], "rev-vdW-DF2": [0.0, 0.0, 0.4], "optB88-vdW": [0.0, 0.0, 0.0], "spread": [0.0, 0.0, 0.4]}}, "at_250_C": {"the inhibitor": "By r²SCAN+rVV10, on Ru(0001) the inhibitor thins or decomposes, and on SiO₂ it reacts too slowly to stay. On Ru(0001) heat breaks up a better-held molecule of the layer in very roughly 10^-6 s (C₄H₉S* → C₄H₉* + S*, +0.2 eV), though its fragments may rejoin. What that leaves can differ from the calculated gap.", "without the inhibitor": "By r²SCAN+rVV10, on Ru(0001) the precursor binds by 3.2 eV and stays, and is assumed to be taken up at every collision, which is an upper limit, as any barrier on its way in is left out. On SiO₂ the precursor is taken up by reacting (O–H* + Al(iBu)₃ → O–Al(iBu)₂* + isobutane), at about 10^4 s⁻¹. Its calculated uptake is within tenfold on the two by all 3 methods. It's over 1 s⁻¹ on both by all 3 methods."}}, "run_times": {"about": "Measured hours of all the calculations that this pair draws on, most of which other records share. A card is a GPU.", "programs": ["dft", "dft", "PET-MAD-S 1.6.0", "dft-python", "simple-dftd3 1.7"], "r²SCAN+rVV10": {"core_hours": 3049.65}, "rev-vdW-DF2": {"core_hours": 339.9}, "optB88-vdW": {"core_hours": 395.21}, "HSE06-D3(BJ)": {"core_hours": 15.3, "card_hours": 0.09}, "ωB97M-V": {"core_hours": 46.47, "card_hours": 0.15}, "searches, and other runs": {"core_hours": 966.48, "card_hours": 0.27}}}